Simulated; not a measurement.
{"formula": "Sc5Co4Pt", "space_group": "P4/mmm", "property": "magnetic ground state among collinear orders", "method": {"name": "r²SCAN", "program": "dft", "known_error": "On metals of V to Ni other than oxides and halides in our tests, it told rightly whether a magnet has a net moment or is an antiferromagnet in 82 of 96, made strong magnets' net moments 14% too large on average, and gave moments to 13 of 22 that have no magnetic order. Its competing phases and elements may have used any of our builds. Put on one zero, their energies agreed within 0.13 meV per atom in nine of ten, but about one magnetic run in fifty ended in another state."}, "notes": ["The moments are spins alone, and a site's is that within a sphere whose radius is about 0.4 of its atom's shortest bond.", "A label such as Sc1 counts that element's sites, in the structure's order.", "The values with spin–orbit coupling rest on a further run, with no atom moved and the spins started along c. All the others leave it out.", "The polarisation is averaged over about 0.1 eV.", "Moments that are too large can reverse the polarisation's sign, as they do in iron.", "r²SCAN puts the magnetic metals Cr, Fe and Co too low in energy beside many of their compounds, so one that has been made can seem unstable, most of all where that element is among its competing phases.", "In our tests r²SCAN made most magnetic metals' net moments too large, a few by over half. A weak moment can be several times too large, and even a large one may not be real."], "caution": "Some of these results are doubtful; see the notes after them.", "values": {"magnetic_order": "ferromagnetic", "kind_of_order_is_decided_in_this_method": true, "net_moment_μB_per_formula_unit": 1.24, "magnetisation_T": 0.091, "site_moments_μB": {"Sc1": -0.41, "Sc2": -0.38, "Sc3": -0.22, "Co1": 1.18, "Co2": 1.24, "Pt": 0.04}, "spin_polarisation_at_fermi_level_percent": 30, "with_spin_orbit": {"sizes_of_spin_moments_μB": {"Sc": {"from": 0.21, "to": 0.41}, "Co": 1.22}, "net_spin_moment_μB_per_formula_unit": 1.34}, "without_it_on_the_same_k_points": {"sizes_of_spin_moments_μB": {"Sc": {"from": 0.21, "to": 0.41}, "Co": 1.22}, "net_spin_moment_μB_per_formula_unit": 1.35}, "list_of_orders": [{"order": "parallel spins on Co1 and Co2", "energy_meV_per_magnetic_atom": 0}, {"order": "spins opposed in all of the Co1–Co1 pairs at 3.14 Å, none of the Co1–Co2 pairs at 3.15 Å, none of the Co1–Co1 pairs at 3.18 Å and none of the Co2–Co2 pairs at 6.37 Å", "energy_meV_per_magnetic_atom": 13.3}, {"order": "spins opposed in all of the Co1–Co1 pairs at 3.14 Å, all of the Co1–Co2 pairs at 3.15 Å, none of the Co1–Co1 pairs at 3.18 Å and none of the Co2–Co2 pairs at 6.37 Å", "energy_meV_per_magnetic_atom": 22}]}, "structure": {"cell": {"a": 3.178, "c": 15.821}, "sites": [["Sc", "1a", 0, 0, 0], ["Sc", "2g", 0, 0, 0.1966], ["Sc", "2g", 0, 0, 0.3929], ["Co", "2h", 0.5, 0.5, 0.0993], ["Co", "2h", 0.5, 0.5, 0.2987], ["Pt", "1d", 0.5, 0.5, 0.5]], "relaxed_in": "r²SCAN", "starting_structure": "a calculated one from the Alexandria database"}, "ground_state": {"method": "r²SCAN", "program": "dft", "energy_above_hull_meV_per_atom": 19}, "notes_on_the_results": {"notes": ["By their coarse meshes of k-points, the list's energies can be several meV off.", "The opposed moments on Sc are too small to count in the order's name, and over 0.5 μB they would make it ferrimagnetic.", "This is the lowest state found from 25 collinear starts. The list's distances and energies, per Co, are from rougher runs with fewer k-points, on the structure relaxed from parallel spins. With the two compared states relaxed and with the full k-points, the best other state lies 9.9 meV per Co higher. The list leaves out further states, from +25 up."]}}